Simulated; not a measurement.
{"formula": "RhIrZn6", "space_group": "Pmm2", "property": "plasma frequency and Fermi velocity", "method": {"name": "r²SCAN", "program": "The DFT code and BoltzTraP2 26.3.1", "known_error": "In our tests on 28 metals, its plasma frequencies missed the measured ones by 13% in the median and were mostly too high, most of all in the magnets Fe and FeSn, at 1.7 and 2.6 times the measured."}, "notes": ["BoltzTraP2 interpolated the bands from 325 irreducible k-points. The sums over the Fermi surface are at 300 K, without spin–orbit coupling. The plasma frequency is Drude's, unscreened. All electrons are taken to have one mean free path λ, which isn't calculated. Correlations that make electrons heavier are left out."], "structure": {"cell": {"a": 4.271, "b": 5.272, "c": 4.821}, "sites": [["Rh", "1a", 0, 0, 0], ["Ir", "1d", 0.5, 0.5, 0.3338], ["Zn", "1b", 0, 0.5, 0.0263], ["Zn", "1c", 0.5, 0, 0.3099], ["Zn", "2g", 0, 0.2449, 0.5098], ["Zn", "2h", 0.5, 0.2548, 0.828]], "relaxed_in": "r²SCAN", "starting_structure": "a calculated one from the Open Quantum Materials Database"}, "values": {"plasma_frequency_eV": 5.16, "rms_fermi_velocity_1e5_m_per_s": 6.28, "resistivity_times_mean_free_path_1e-16_ohm_m2": 12.2, "lowest_plasma_frequency_eV": 4.04, "highest_plasma_frequency_eV": 6.2, "resistivity_times_mean_free_path_along_best_axis_1e-16_ohm_m2": 8.93, "resistivity_times_mean_free_path_along_worst_axis_1e-16_ohm_m2": 18.9}, "ground_state": {"method": "r²SCAN", "program": "dft", "energy_above_hull_meV_per_atom": 17, "magnetic_order": "none"}, "notes_on_the_results": {"notes": ["The plasma frequency is 6.20 eV along a, 5.00 along c and 4.04 along b, with a root mean square of 5.16. On their own k-mesh, these sums have 0.35 states per eV and atom at the Fermi level.", "The resistivity times λ is 8.93 × 10⁻¹⁶ Ω m² along a, 12.3 along c and 18.9 along b, with a harmonic mean of 12.2."]}, "run_times": {"this_property": ["r²SCAN single point with band energies (8 atoms, 420 k-points, bands at 128 k-points): 27 s on 4 vCPUs (AMD EPYC).", "r²SCAN single point with band energies, 2 runs (8 atoms, 420 k-points): 11 s (bands at 325 k-points) and 16 s (bands at 320 k-points) on 16 vCPUs (AMD EPYC).", "BoltzTraP2, band interpolation and Boltzmann transport, 2 runs (8 atoms, 5 bands): 8 s (128 irreducible k-points) and 8 s (325 irreducible k-points) on 4 vCPUs (Intel Xeon).", "Together these used 10 vCPU-minutes."]}}